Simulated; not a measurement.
{"material": "ScAg on AlN(10-10)", "family": "contacts to nitride semiconductors", "design": {"semiconductor": "AlN", "face": "(10-10)", "contact": "ScAg"}, "name": "ScAg on AlN(10-10)", "semiconductor": "AlN", "semiconductor_face": "(10-10)", "contact": "ScAg", "contact_structure": "relaxed from COD 1509537", "contact_space_group": "Pm-3m", "spin": "none, so any magnetic order is left out", "terminating_element": null, "segregated_element": null, "method": "Periodic cells of alternating semiconductor and contact, each with two interfaces and its own orientation of the contact, which takes the strain. The learned potential PET-MAD chose each cell's endings and arrangement. Our DFT code then relaxed all but the semiconductor's middle in r²SCAN (PAW, 480 eV). A barrier joins r²SCAN's Fermi level to the bulk's HSE06 band edges through the electrostatic potential in that middle, with spin–orbit coupling in the valence edge. It and the interface energy are means of the cell's two interfaces. The interface energy is against the bulk semiconductor and the strained contact, whose strain energy is the learned potential's, at the chemical potentials given, which are in the middle of any range that is left free, and against the pure element for any added atoms. That with no reservoir has each cell at the potentials that favour it least, of those that the two crystals allow. A relaxation has settled once its forces are under 0.12 eV/Å and the next step promises under 0.03 eV, or once they are under 0.35 eV/Å and two steps have gained under 0.03 eV.", "check_against_measurements": {"summary": "This method failed its comparison with measurements on such contacts. Against published electron barriers of 13 contacts on GaN and AlN, it was 1.16 eV off (root mean square), though studies of n-type and p-type layers differ by more than that among themselves. Within one study, the difference between two contacts was 1.00 eV off, which is worse than the 0.42 eV of predicting none. AlGaN₂, BN, most compounds and interface energies are unchecked. That comparison came before the search was made to favour stoichiometric faces, and a rerun of most of its cases was still worse than predicting none. The calculated gaps of GaN and AlN are 3.15 and 5.61 eV, against a measured 3.43 (Liu et al., MRS Proceedings) and 6.02 (Physical Review B 82, 075208, 2010). So these values are this method's, and aren't known to be a real contact's.", "properties": {}}, "notes": ["every interface is clean and at 0 K; the search lets the outer 3 to 4 Å of each crystal mix, which for a reactive metal can take up most or all of the contact, as that may be only 11 Å thick", "the search is short and can miss the lowest arrangement, and the barriers have no image lowering or band bending", "the k-mesh is shifted to leave out the zone's centre, so states at a band's very edge aren't sampled; a negative barrier means that the Fermi level lies in the band, and its size is rough", "VASP supplied the band edges' small steps from the k-mesh to the true extrema, and the spin–orbit shift", "in choosing the cells, any more or less N than a stoichiometric face has was priced at whichever end of the semiconductor's range of chemical potentials favours it least"], "caution": "Some of these results are doubtful; see the notes after them.", "electron_barrier_eV": 2.63, "hole_barrier_eV": 2.98, "hse06_band_gap_eV": 5.61, "interface_energy_J_per_m2": 0.66, "interface_energy_with_no_reservoir_J_per_m2": 1.1, "values_are": "means over the cells", "cells_without_a_result": 0, "barrier_standard_error_eV": 0.27, "barrier_standard_error_is": "from the 0.27 eV by which such a contact's cells usually scatter", "chemical_potentials_against_the_elements_eV": {"Al": -1.63, "N": -1.63, "Sc": -0.29, "Ag": -0.29}, "cells": [{"contact_face": "(100)", "contact_strains_percent": [3.0, -3.5], "area_angstrom2": 46.3, "formula": "Ag17Al55N56Sc20", "electron_barrier_eV": 2.63, "hole_barrier_eV": 2.98, "interface_energy_J_per_m2": 0.66, "rough_electron_barriers_at_the_semiconductors_upper_and_lower_faces_from_the_field_in_its_middle_eV": [2.68, 2.58], "k_mesh": [6, 4, 1], "largest_force_eV_per_angstrom": 0.087, "relaxation_settled": true, "thickest_mixed_layer_angstrom": 3.3, "contact_atoms": 37, "contact_atoms_over_3.6_angstrom_from_the_semiconductors": 19, "structure_from_the_learned_potential": {"lattice_angstrom": [[0.0, 4.974, 0.0], [-9.318, 0.0, 0.0], [2.284, 2.448, 41.528]], "species": ["Ag", "Ag", "Ag", "Ag", "Ag", "Sc", "Sc", "Al", "Sc", "N", "Sc", "Al", "N", "Al", "N", "Al", "Al", "N", "N", "N", "N", "N", "Al", "Al", "Al", "Al", "Al", "N", "Al", "N", "N", "N", "N", "N", "Al", "Al", "Al", "Al", "N", "Al", "N", "Al", "N", "Al", "N", "Al", "N", "Al", "N", "Al", "N", "Al", "N", "Al", "N", "Al", "N", "Al", "N", "Al", "N", "Al", "N", "Al", "N", "Al", "N", "Al", "N", "Al", "N", "Al", "N", "Al", "N", "Al", "N", "Al", "N", "Al", "N", "Al", "N", "Al", "N", "Al", "N", "Al", "N", "Al", "N", "Al", "N", "Al", "N", "Al", "N", "Al", "Al", "Al", "N", "N", "N", "Al", "N", "Al", "N", "Al", "N", "Al", "N", "N", "Al", "N", "Al", "N", "Al", "N", "Sc", "N", "Sc", "Sc", "Sc", "Ag", "Ag", "Al", "Ag", "Ag", "Sc", "Sc", "Sc", "Sc", "Ag", "Ag", "Ag", "Ag", "Sc", "Sc", "Sc", "Sc", "Ag", "Ag", "Ag", "Ag", "Sc", "Sc", "Sc", "Sc"], "cartesian_positions_angstrom": [[-3.323, 0.364, -16.663], [-8.236, 0.536, -16.427], [-1.205, 2.738, -15.992], [-4.616, 2.795, -15.736], [-7.382, 3.047, -15.324], [-1.469, 0.237, -14.432], [-4.862, 0.272, -14.247], [-7.592, 0.333, -13.831], [-3.141, 2.642, -13.198], [-3.131, 0.414, -13.147], [-9.177, 2.661, -13.141], [-6.137, 2.682, -13.042], [-9.269, 0.478, -13.028], [-3.105, 4.994, -11.268], [-3.103, 3.094, -11.2], [-6.213, 4.983, -11.208], [-0.008, 4.999, -11.192], [-6.219, 3.085, -11.185], [-9.315, 3.107, -11.152], [-4.654, 0.6, -10.352], [-1.57, 0.606, -10.341], [-7.759, 0.604, -10.325], [-4.651, 2.493, -10.305], [-1.559, 2.5, -10.292], [-7.766, 2.494, -10.277], [-4.658, 4.976, -8.518], [-1.561, 4.982, -8.517], [-4.661, 3.08, -8.531], [-7.762, 4.979, -8.501], [-1.557, 3.085, -8.518], [-7.761, 3.084, -8.512], [-0.004, 0.599, -7.635], [-3.111, 0.599, -7.634], [-6.207, 0.599, -7.632], [-3.108, 2.498, -7.614], [-0.004, 2.499, -7.612], [-6.208, 2.496, -7.611], [-6.21, 0.013, -5.821], [-6.211, 3.089, -5.834], [-3.107, 0.014, -5.824], [-3.107, 3.089, -5.835], [-0.001, 0.014, -5.823], [-0.0, 3.089, -5.834], [-7.765, 2.501, -4.931], [-7.765, 0.602, -4.931], [-4.659, 2.501, -4.931], [-4.659, 0.602, -4.931], [-1.553, 2.501, -4.931], [-1.553, 0.602, -4.931], [-4.659, 0.014, -3.138], [-4.659, 3.089, -3.138], [-1.553, 0.014, -3.138], [-1.553, 3.089, -3.138], [-7.765, 0.014, -3.138], [-7.765, 3.089, -3.138], [-6.212, 2.501, -2.242], [-6.212, 0.602, -2.242], [-3.106, 2.501, -2.242], [-3.106, 0.602, -2.242], [0.0, 2.501, -2.242], [0.0, 0.602, -2.242], [-3.106, 0.014, -0.448], [-3.106, 3.089, -0.448], [0.0, 0.014, -0.448], [0.0, 3.089, -0.448], [-6.212, 0.014, -0.448], [-6.212, 3.089, -0.448], [-4.659, 2.501, 0.448], [-4.659, 0.602, 0.448], [-1.553, 2.501, 0.448], [-1.553, 0.602, 0.448], [-7.765, 2.501, 0.448], [-7.765, 0.602, 0.448], [-1.553, 0.014, 2.242], [-1.553, 3.089, 2.242], [-7.765, 0.014, 2.242], [-7.765, 3.089, 2.242], [-4.659, 0.014, 2.242], [-4.659, 3.089, 2.242], [-3.106, 2.501, 3.138], [-3.106, 0.602, 3.138], [0.0, 2.501, 3.138], [0.0, 0.602, 3.138], [-6.212, 2.501, 3.138], [-6.212, 0.602, 3.138], [0.0, 0.014, 4.931], [0.0, 3.089, 4.931], [-6.212, 0.014, 4.931], [-6.212, 3.089, 4.931], [-3.106, 0.014, 4.931], [-3.106, 3.089, 4.931], [-1.547, 2.503, 5.822], [-1.549, 0.602, 5.854], [-7.77, 2.502, 5.82], [-7.768, 0.604, 5.837], [-4.66, 2.5, 5.813], [-4.659, 0.604, 5.833], [-7.778, 4.984, 7.61], [-4.653, 4.982, 7.606], [-1.538, 4.99, 7.644], [-1.534, 3.09, 7.624], [-4.666, 3.086, 7.62], [-7.778, 3.089, 7.627], [-3.099, 2.5, 8.474], [-6.218, 0.598, 8.501], [-6.227, 2.491, 8.498], [-3.114, 0.606, 8.538], [-9.314, 2.51, 8.55], [-9.291, 0.605, 8.591], [-6.247, 4.961, 10.242], [-3.046, 3.123, 10.246], [-6.284, 3.072, 10.292], [-3.118, 4.996, 10.321], [-0.049, 3.116, 10.378], [-9.255, 5.008, 10.39], [-1.545, 0.638, 11.208], [-1.595, 2.53, 11.212], [-4.722, 0.425, 11.297], [-4.629, 2.578, 11.383], [-7.663, 0.437, 11.462], [-7.799, 2.611, 11.602], [-5.96, 0.235, 12.98], [-1.517, 0.341, 13.21], [-3.062, 2.906, 13.686], [-5.812, 2.719, 14.449], [-0.771, 2.803, 14.698], [-8.251, 0.502, 14.846], [-3.648, 0.424, 15.035], [-5.881, 0.374, 16.592], [-3.514, 2.881, 16.504], [-1.118, 0.335, 16.521], [-7.962, 2.908, 16.476], [-5.767, 2.86, 18.33], [-3.483, 0.417, 18.194], [-1.096, 2.813, 18.178], [-8.153, 0.42, 18.332], [-5.747, 0.39, 20.015], [-3.43, 2.871, 19.988], [-1.189, 0.359, 19.983], [-8.131, 2.882, 19.97], [-5.678, 2.91, 21.779], [-3.476, 0.375, 21.826], [-1.223, 2.833, 21.773], [-8.108, 0.396, 21.564], [-5.917, 0.417, 23.476], [-3.503, 2.858, 23.657], [-1.009, 0.348, 23.381], [-8.088, 2.861, 23.308]]}, "structure_relaxed_in_r2scan": {"lattice_angstrom": [[0.0, 4.974, 0.0], [-9.318, 0.0, 0.0], [2.27, 2.484, 41.445]], "species": ["Ag", "Ag", "Ag", "Ag", "Ag", "Sc", "Sc", "Al", "Sc", "N", "Sc", "Al", "N", "Al", "N", "Al", "Al", "N", "N", "N", "N", "N", "Al", "Al", "Al", "Al", "Al", "N", "Al", "N", "N", "N", "N", "N", "Al", "Al", "Al", "Al", "N", "Al", "N", "Al", "N", "Al", "N", "Al", "N", "Al", "N", "Al", "N", "Al", "N", "Al", "N", "Al", "N", "Al", "N", "Al", "N", "Al", "N", "Al", "N", "Al", "N", "Al", "N", "Al", "N", "Al", "N", "Al", "N", "Al", "N", "Al", "N", "Al", "N", "Al", "N", "Al", "N", "Al", "N", "Al", "N", "Al", "N", "Al", "N", "Al", "N", "Al", "N", "Al", "Al", "Al", "N", "N", "N", "Al", "N", "Al", "N", "Al", "N", "Al", "N", "N", "Al", "N", "Al", "N", "Al", "N", "Sc", "N", "Sc", "Sc", "Sc", "Ag", "Ag", "Al", "Ag", "Ag", "Sc", "Sc", "Sc", "Sc", "Ag", "Ag", "Ag", "Ag", "Sc", "Sc", "Sc", "Sc", "Ag", "Ag", "Ag", "Ag", "Sc", "Sc", "Sc", "Sc"], "cartesian_positions_angstrom": [[-3.3, 0.398, -16.653], [-8.227, 0.472, -16.412], [-1.133, 2.722, -15.982], [-4.644, 2.837, -15.779], [-7.391, 2.988, -15.301], [-1.488, 0.233, -14.437], [-4.882, 0.307, -14.258], [-7.602, 0.323, -13.834], [-3.165, 2.664, -13.212], [-3.143, 0.434, -13.135], [-9.196, 2.664, -13.143], [-6.14, 2.727, -13.013], [-9.275, 0.481, -13.024], [-3.109, 5.0, -11.276], [-3.102, 3.102, -11.194], [-6.208, 4.999, -11.234], [-0.008, 5.001, -11.198], [-6.219, 3.106, -11.141], [-9.314, 3.112, -11.144], [-4.653, 0.609, -10.339], [-1.569, 0.614, -10.332], [-7.759, 0.613, -10.318], [-4.648, 2.502, -10.313], [-1.56, 2.507, -10.307], [-7.767, 2.504, -10.283], [-4.657, 4.986, -8.535], [-1.56, 4.988, -8.533], [-4.657, 3.089, -8.516], [-7.761, 4.987, -8.519], [-1.557, 3.091, -8.51], [-7.763, 3.092, -8.496], [-0.003, 0.603, -7.63], [-3.109, 0.603, -7.628], [-6.207, 0.602, -7.627], [-3.107, 2.502, -7.62], [-0.004, 2.503, -7.618], [-6.207, 2.502, -7.618], [-6.21, 0.014, -5.832], [-6.21, 3.089, -5.824], [-3.106, 0.015, -5.833], [-3.106, 3.089, -5.826], [-0.001, 0.015, -5.833], [-0.001, 3.09, -5.824], [-7.765, 2.501, -4.931], [-7.765, 0.602, -4.931], [-4.659, 2.501, -4.931], [-4.659, 0.602, -4.931], [-1.553, 2.501, -4.931], [-1.553, 0.602, -4.931], [-4.659, 0.014, -3.138], [-4.659, 3.089, -3.138], [-1.553, 0.014, -3.138], [-1.553, 3.089, -3.138], [-7.765, 0.014, -3.138], [-7.765, 3.089, -3.138], [-6.212, 2.501, -2.242], [-6.212, 0.602, -2.242], [-3.106, 2.501, -2.242], [-3.106, 0.602, -2.242], [0.0, 2.501, -2.242], [0.0, 0.602, -2.242], [-3.106, 0.014, -0.448], [-3.106, 3.089, -0.448], [0.0, 0.014, -0.448], [0.0, 3.089, -0.448], [-6.212, 0.014, -0.448], [-6.212, 3.089, -0.448], [-4.659, 2.501, 0.448], [-4.659, 0.602, 0.448], [-1.553, 2.501, 0.448], [-1.553, 0.602, 0.448], [-7.765, 2.501, 0.448], [-7.765, 0.602, 0.448], [-1.553, 0.014, 2.242], [-1.553, 3.089, 2.242], [-7.765, 0.014, 2.242], [-7.765, 3.089, 2.242], [-4.659, 0.014, 2.242], [-4.659, 3.089, 2.242], [-3.106, 2.501, 3.138], [-3.106, 0.602, 3.138], [0.0, 2.501, 3.138], [0.0, 0.602, 3.138], [-6.212, 2.501, 3.138], [-6.212, 0.602, 3.138], [0.0, 0.014, 4.931], [0.0, 3.089, 4.931], [-6.212, 0.014, 4.931], [-6.212, 3.089, 4.931], [-3.106, 0.014, 4.931], [-3.106, 3.089, 4.931], [-1.548, 2.5, 5.832], [-1.55, 0.598, 5.844], [-7.77, 2.5, 5.832], [-7.768, 0.6, 5.827], [-4.661, 2.498, 5.825], [-4.658, 0.6, 5.824], [-7.779, 4.979, 7.62], [-4.656, 4.978, 7.617], [-1.542, 4.984, 7.656], [-1.538, 3.084, 7.619], [-4.669, 3.082, 7.613], [-7.78, 3.084, 7.622], [-3.103, 2.496, 8.489], [-6.22, 0.592, 8.493], [-6.229, 2.485, 8.516], [-3.116, 0.602, 8.528], [-9.315, 2.504, 8.562], [-9.297, 0.6, 8.574], [-6.251, 4.952, 10.251], [-3.052, 3.116, 10.238], [-6.282, 3.064, 10.282], [-3.121, 4.994, 10.336], [-0.049, 3.108, 10.358], [-9.264, 5.0, 10.396], [-1.548, 0.635, 11.199], [-1.596, 2.53, 11.216], [-4.726, 0.427, 11.282], [-4.63, 2.592, 11.414], [-7.676, 0.449, 11.417], [-7.801, 2.596, 11.611], [-5.956, 0.228, 12.994], [-1.532, 0.355, 13.217], [-3.037, 2.911, 13.719], [-5.788, 2.69, 14.399], [-0.736, 2.82, 14.691], [-8.261, 0.641, 14.845], [-3.64, 0.436, 15.055], [-5.875, 0.437, 16.62], [-3.556, 2.909, 16.513], [-1.125, 0.336, 16.509], [-7.905, 3.003, 16.45], [-5.758, 2.88, 18.349], [-3.472, 0.455, 18.172], [-1.086, 2.81, 18.067], [-8.15, 0.515, 18.315], [-5.722, 0.412, 19.998], [-3.385, 2.902, 19.963], [-1.192, 0.393, 19.955], [-8.16, 2.951, 19.91], [-5.679, 2.895, 21.704], [-3.46, 0.413, 21.815], [-1.2, 2.872, 21.766], [-8.096, 0.463, 21.512], [-5.91, 0.427, 23.411], [-3.5, 2.887, 23.616], [-0.989, 0.396, 23.343], [-8.069, 2.916, 23.244]]}}], "notes_on_the_results": {"notes": ["in its cell the two crystals have mixed, so the interface isn't abrupt: the barrier there is that of the mixed layer found, and not of the contact's own crystal and face, and the interface energy includes the heat of that reaction, as far as this thin cell and short search let it go", "the search could add or remove atoms at the chemical potentials given, as if from a reservoir, and the interface energy includes what that gained; had the two crystals been their only source, with pure elements left over, the same cells would give 1.10 J/m², or less if those elements reacted in turn"]}, "run_times": ["structure search with the learned potential PET-MAD (148 atoms): 512 s on 16 vCPUs (Intel Xeon).", "r²SCAN relaxation in our DFT code (148 atoms): 403 s on 16 vCPUs (Intel Xeon).", "r²SCAN single point in our DFT code (148 atoms): 1,509 s on 16 vCPUs (Intel Xeon)."]}